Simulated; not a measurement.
{"formula": "Mg4CrRh5", "space_group": "P4/mmm", "property": "magnetic ground state among collinear orders", "method": {"name": "r²SCAN", "program": "dft", "known_error": "On metals of V to Ni other than oxides and halides in our tests, it told rightly whether a magnet has a net moment or is an antiferromagnet in 82 of 96, made strong magnets' net moments 14% too large on average, and gave moments to 13 of 22 that have no magnetic order. Its competing phases and elements may have used any of our builds. Put on one zero, their energies agreed within 0.13 meV per atom in nine of ten, but about one magnetic run in fifty ended in another state."}, "notes": ["The moments are spins alone, and a site's is that within a sphere whose radius is about 0.4 of its atom's shortest bond.", "r²SCAN puts the magnetic metals Cr, Fe and Co too low in energy beside many of their compounds, so one that has been made can seem unstable, most of all where that element is among its competing phases.", "Plain r²SCAN's moments in the antiferromagnetic metals that we tested were about right where the measured ones are large, but 1 to 2 μB too high where those are about 2 μB or less. Plain r²SCAN also gives moments, small or large, to many metals that have no magnetic order."], "caution": "Some of these results are doubtful; see the notes after them.", "structure": {"cell": {"a": 3.066, "c": 15.426}, "sites": [["Mg", "2g", 0, 0, 0.1997], ["Mg", "2g", 0, 0, 0.3994], ["Cr", "1a", 0, 0, 0], ["Rh", "1d", 0.5, 0.5, 0.5], ["Rh", "2h", 0.5, 0.5, 0.0929], ["Rh", "2h", 0.5, 0.5, 0.298]], "relaxed_in": "r²SCAN", "starting_structure": "a calculated one from the Alexandria database"}, "values": {"magnetic_order": "antiferromagnetic", "kind_of_order_is_decided_in_this_method": true, "net_moment_μB_per_formula_unit": 0.0, "site_moments_μB": {"Cr": [2.67, -2.67]}, "list_of_orders": [{"order": "the ground state's order (spins opposed in half of the Cr–Cr pairs at 3.06 Å, all at 4.33 Å and all at 15.45 Å)", "energy_meV_per_magnetic_atom": -77}, {"order": "spins opposed in half of the Cr–Cr pairs at 3.06 Å, all at 4.33 Å and none at 15.45 Å", "energy_meV_per_magnetic_atom": -74}, {"order": "spins opposed in all of the Cr–Cr pairs at 3.06 Å, none at 4.33 Å and all at 15.45 Å", "energy_meV_per_magnetic_atom": -58}, {"order": "spins opposed in all of the Cr–Cr pairs at 3.06 Å, none at 4.33 Å and none at 15.45 Å", "energy_meV_per_magnetic_atom": -46}, {"order": "parallel spins", "energy_meV_per_magnetic_atom": 0}]}, "ground_state": {"method": "r²SCAN", "program": "dft", "energy_above_hull_meV_per_atom": 17}, "notes_on_the_results": {"notes": ["By their coarse meshes of k-points, the list's energies can be several meV off.", "Spins are opposed in half of the Cr–Cr pairs at 3.07 Å and in all at 4.34 Å. The spins form alternating (101) layers, 3.0 Å apart.", "This is the lowest state found from eight collinear starts. The list's distances and energies, per Cr, are from rougher runs with fewer k-points, on the structure relaxed from parallel spins. With the two compared states relaxed and with the full k-points, this state lies 77 meV per Cr below parallel spins. The list leaves out further states, from −17.6 up."]}}